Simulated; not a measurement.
{"formula": "BaMg2IrGe", "space_group": "P4/mmm", "property": "Bader charges", "method": {"name": "r²SCAN, with Bader's analysis of the density", "program": "our DFT code", "known_error": "In our tests on over 100 crystals, our DFT code's and VASP's mean charges of an element differed by 0.01 e in the median, and by about 0.3 e at most, in perchlorates, where our DFT code's match a calculation with all the electrons."}, "notes": ["A Bader charge is not an oxidation state: in a salt it's usually smaller, and in an alloy it also counts how the atoms share the space.", "Our own script averages the atoms' charges, and gives any maximum of the density on a bond between two like atoms of a non-metal or metalloid to those atoms.", "Electrons between the atoms, as in an electride, count as an atom's unless the density has a maximum there.", "The values leave out spin–orbit coupling."], "caution": "The crystal's structure or ground state is in some doubt; see the notes after the results.", "values": {"mean_charges_e": {"Ba": 0.94, "Mg": 1.34, "Ir": -3.23, "Ge": -0.4}, "mean_basin_volumes_Å3": {"Ba": 31.2, "Mg": 9.6, "Ir": 45.6, "Ge": 27.3}}, "structure": {"cell": {"a": 5.089, "c": 4.764}, "sites": [["Ba", "1a", 0, 0, 0], ["Mg", "2e", 0, 0.5, 0.5], ["Ir", "1d", 0.5, 0.5, 0.5], ["Ge", "1c", 0.5, 0.5, 0]], "relaxed_in": "r²SCAN", "starting_structure": "a calculated one from the Alexandria database"}, "ground_state": {"method": "r²SCAN", "program": "our DFT code", "energy_above_hull_meV_per_atom": 115, "magnetic_order": "ferromagnetic"}, "notes_on_the_results": {"notes": ["The remaining notes are on the crystal's structure and ground state.", "DFT often gives a metal weak moments that the real one lacks, so this one's may not be real."]}, "run_times": {"this_property": ["Our DFT code, r²SCAN single point with Bader charges (5 atoms, 686 k-points, spin-polarised): 86 s on 4 vCPUs (Intel Xeon)."]}}